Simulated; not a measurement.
{"formula": "MgSiO3", "space_group": "C2/c", "property": "Seebeck coefficient against doping and temperature", "of": {"carriers": "electrons"}, "method": {"name": "Boltzmann equation at a constant relaxation time, on HSE06's bands with spin–orbit coupling, as our own script fitted them to its levels and r²SCAN's", "program": "The DFT code and BoltzTraP2 26.3.1"}, "notes": ["BoltzTraP2 interpolated the bands from 356 k-points that symmetry leaves distinct, and misses further points near the edges by about 2 meV.", "Each mass is that of one parabolic band with as many electrons and the same conductivity or Seebeck coefficient.", "The values without an axis are for grains of all orientations side by side. In so low a symmetry the axes are the conductivity's principal ones, which are found anew at each doping and temperature.", "While one sign of carrier conducts, the coefficient depends on how the relaxation time changes with energy, and not on its length. The second set of values has scattering in proportion to the density of states, which in doped crystals missed measurements by more, nearly always falling short, and sometimes had the wrong sign.", "The highest power factor is sought among the dopings of 10¹⁷ to 10²¹ per cm³ that give the coefficient the carriers' own sign, and leave the Fermi level within 0.5 eV of the gap.", "Doping only moves the Fermi level in the static crystal's bands, which is crude at 10²¹ per cm³. Phonon drag and polarons are left out, and whether the crystal can be so doped or so heated isn't calculated.", "The remaining notes are on the crystal's structure and ground state.", "A real form can lie above another if it is made at high pressure or temperature. DFT can also misrank two forms, as r²SCAN puts rutile above anatase, and hcp Co above bcc.", "The gap in r²SCAN is typically 20 to 30% too narrow, by our tests."], "caution": "Some of these results are doubtful; see the notes after them.", "values": {"net_doping_per_cm3": [1e+18, 1e+19, 1e+20, 1e+21], "seebeck_coefficient_microvolt_per_K": {"300 K": [-381, -193, -58, null], "600 K": [-471, -276, -108, null], "900 K": [-524, -328, -148, null]}, "seebeck_coefficient_with_scattering_by_density_of_states_microvolt_per_K": {"300 K": [-333, -152, -37, null], "600 K": [-423, -231, -74, null], "900 K": [-475, -280, -107, null]}, "seebeck_coefficient_by_axis_microvolt_per_K": {"best conducting": {"300 K": [-382, -193, -58, null], "600 K": [-472, -277, -108, null], "900 K": [-525, -328, -148, null]}, "second": {"300 K": [-381, -193, -58, null], "600 K": [-471, -276, -108, null], "900 K": [-524, -328, -148, null]}, "third": {"300 K": [-381, -193, -58, null], "600 K": [-471, -276, -108, null], "900 K": [-524, -328, -148, null]}}, "conductivity_over_relaxation_time_1e18_per_ohm_m_s": {"300 K": [0.067, 0.66, 6.4, null], "600 K": [0.065, 0.65, 6.3, null], "900 K": [0.064, 0.63, 6.2, null]}, "conductivity_over_relaxation_time_by_axis_1e18_per_ohm_m_s": {"best conducting": {"300 K": [0.072, 0.72, 6.9, null], "600 K": [0.071, 0.7, 6.8, null], "900 K": [0.069, 0.69, 6.7, null]}, "second": {"300 K": [0.065, 0.65, 6.2, null], "600 K": [0.063, 0.63, 6.1, null], "900 K": [0.062, 0.62, 6.0, null]}, "third": {"300 K": [0.063, 0.62, 6.0, null], "600 K": [0.061, 0.61, 5.9, null], "900 K": [0.06, 0.6, 5.8, null]}}, "fermi_level_above_the_conduction_band_bottom_eV": {"300 K": [-0.05, 0.02, 0.18, null], "600 K": [-0.15, -0.03, 0.17, null], "900 K": [-0.28, -0.09, 0.15, null]}, "conductivity_mass_in_electron_masses": {"300 K": [0.42, 0.43, 0.44, null], "600 K": [0.43, 0.43, 0.45, null], "900 K": [0.44, 0.44, 0.46, null]}, "seebeck_mass_in_electron_masses": {"300 K": [0.42, 0.42, 0.42, null], "600 K": [0.42, 0.42, 0.43, null], "900 K": [0.42, 0.42, 0.43, null]}, "highest_power_factor_over_relaxation_time_1e10_W_per_m_K2_s": {"300 K": 2.7, "600 K": 7.5, "900 K": 14}, "doping_at_that_power_factor_per_cm3": {"300 K": 2e+19, "600 K": 7e+19, "900 K": 1e+20}, "seebeck_coefficient_at_that_power_factor_microvolt_per_K": {"300 K": -130, "600 K": -132, "900 K": -135}, "gap_of_these_bands_eV": 6.64}, "structure": {"cell": {"a": 9.39, "b": 8.818, "c": 4.993, "beta": 102.45}, "sites": [["Mg", "4e", 0, 0.0958, 0.25], ["Mg", "4e", 0, 0.7286, 0.25], ["Si", "8f", 0.2017, 0.4095, 0.2853], ["O", "8f", 0.1211, 0.2656, 0.1322], ["O", "8f", 0.1218, 0.0916, 0.6408], ["O", "8f", 0.1469, 0.4419, 0.5785]], "relaxed_in": "r²SCAN", "starting_structure": "a calculated one from the Materials Project"}, "ground_state": {"method": "r²SCAN", "program": "dft", "energy_above_hull_meV_per_atom": 9, "magnetic_order": "none"}, "notes_on_the_results": {"notes": ["The bands are r²SCAN's, corrected by a fit to HSE06's own levels at 41 k-points. Near the edges the fit misses a point that is left out of it by about 2 meV, on average.", "The bands have a gap of 6.64 eV, against a gap of 5.57 eV in r²SCAN with spin–orbit coupling.", "Within 0.3 eV of their bottom, the conduction bands have minima at Γ (one valley).", "A null Seebeck coefficient at one doping is where the Fermi level would lie over 0.5 eV beyond the gap, which wasn't calculated.", "The remaining notes are on the crystal's structure and ground state.", "The crystal lies 9 meV per atom above another structure of this formula, a measured one (COD 1548551) in space group P2_1/c."], "on_the_method": {"known_error": "In our only tests with gaps over 1 eV in r²SCAN, on three oxides and TiCoSb, whose gaps reach 2.2 eV, it fell short of all 14 measured coefficients, typically by a third."}}, "run_times": {"this_property": ["r²SCAN+SOC single point with band energies, 6 runs (20 atoms, 48 k-points): from 11 s (bands at 42 k-points) to 31 s (bands at 98 k-points) on 16 vCPUs (AMD EPYC), summing to 2.3 min.", "Gaussian-process model of a hybrid's correction to the bands, 3 runs: 2 s each on 4 vCPUs (AMD EPYC), summing to 6 s.", "HSE06+SOC single point with band energies, 2 runs (20 atoms, 24 k-points, light settings): 71 s (bands at 12 k-points) and 2.1 min (bands at 18 k-points) on 16 vCPUs (AMD EPYC).", "BoltzTraP2, band interpolation and Boltzmann transport (20 atoms, 9 bands, 356 irreducible k-points): 5 s on 4 vCPUs (AMD EPYC).", "BoltzTraP2, band interpolation and search for valleys (20 atoms, 9 bands, 356 irreducible k-points): 3 s on 4 vCPUs (AMD EPYC).", "Together these used 90 vCPU-minutes."]}}